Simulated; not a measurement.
{"formula": "C4H2KN5O6", "space_group": "P2_1/c", "property": "effective masses", "method": {"name": "r²SCAN+rVV10 without spin–orbit coupling or phonons, as the bare bands' conductivity masses, averaged over each edge's carriers at 300 K", "program": "The DFT code and BoltzTraP2 26.3.1"}, "notes": ["A carrier's mass is the harmonic mean over directions.", "The distance to the next band is the least at one k-point, among the states within 0.1 eV of the edge.", "A density-of-states mass gives the effective density of states at 300 K, and can lie under the conductivity mass where a band isn't parabolic.", "Coordinates of k are in the reciprocal axes of the conventional cell.", "The remaining notes are on the crystal's structure and ground state.", "The gap in r²SCAN+rVV10 is typically 20 to 30% too narrow, by our tests."], "caution": "Some of these results are doubtful; see the notes after them.", "structure": {"cell": {"a": 7.799, "b": 7.685, "c": 13.489, "beta": 96.31}, "sites": [["K", "4e", 0.2165, 0.0663, 0.0848], ["C", "4e", 0.0736, 0.5493, 0.1428], ["C", "4e", 0.2574, 0.5721, 0.1655], ["C", "4e", 0.3563, 0.5754, 0.2602], ["C", "4e", 0.3819, 0.5993, 0.1011], ["O", "4e", 0.0615, 0.7357, 0.5297], ["O", "4e", 0.0913, 0.2114, 0.7178], ["O", "4e", 0.1501, 0.5258, 0.364], ["O", "4e", 0.161, 0.5879, 0.8013], ["O", "4e", 0.1807, 0.1406, 0.4468], ["O", "4e", 0.4062, 0.5987, 0.4296], ["N", "4e", 0.0055, 0.589, 0.8123], ["N", "4e", 0.02, 0.1543, 0.4247], ["N", "4e", 0.3004, 0.566, 0.3568], ["N", "4e", 0.4646, 0.1119, 0.3424], ["N", "4e", 0.4761, 0.0977, 0.2455], ["H", "4e", 0.3694, 0.6123, 0.0212], ["H", "4e", 0.3439, 0.1178, 0.3666]], "relaxed_in": "r²SCAN+rVV10", "starting_structure": "a measured one from the Crystallography Open Database"}, "values": {"electron_mass_mₑ": 7.2, "electron_masses_by_direction_mₑ": {"at 2° from [101]": 3.2, "along b": 17, "at 24° from a": 19}, "electron_density_of_states_mass_mₑ": 8.5, "effective_density_of_conduction_states_at_300_K_per_cm3": 6.2e+20, "conduction_bottom_at": "Γ", "distance_to_the_next_conduction_band_eV": 0.0, "hole_mass_mₑ": 23, "hole_masses_by_direction_mₑ": {"at 27° from [101]": 15, "along b": 23, "at 3° from [10−1]": 44}, "hole_density_of_states_mass_mₑ": 15, "effective_density_of_valence_states_at_300_K_per_cm3": 1.4e+21, "valence_top_at": "near k = (0.22, 0, 0.33)", "distance_to_the_next_valence_band_eV": 0.0}, "ground_state": {"method": "r²SCAN+rVV10", "program": "dft", "energy_above_hull_meV_per_atom": 688, "magnetic_order": "none"}, "notes_on_the_results": {"on_the_method": {"known_error": "We have no test on bands as narrow as its electrons' and holes', whose masses depend strongly on the functional, and whose real carriers often hop as small polarons."}}, "run_times": {"this_property": ["r²SCAN+rVV10 single point with band energies, 6 runs (72 atoms, 12 k-points): from 10 s (bands at 2 k-points) to 2.1 min (bands at 320 k-points) on 16 vCPUs (AMD EPYC), summing to 7.2 min.", "BoltzTraP2, band interpolation and Boltzmann transport (72 atoms, 10 bands, 301 irreducible k-points): 3 s on 4 vCPUs (AMD EPYC).", "Together these used 1.9 vCPU-hours."]}}